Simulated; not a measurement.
{"formula": "UNiSb2", "space_group": "P4/nmm", "property": "orbital make-up of the electronic states", "method": {"name": "r²SCAN, with Löwdin's projections of the states", "program": "our DFT code", "known_error": "In our tests on 61 crystals, our DFT code and VASP agreed within 0.05 eV on a centre and 1 point on a share nine times in ten, but another choice of orbitals often changes a share by 10 to 60% of itself, and typically moves a centre by 0.1 eV, or by 0.3 for an early metal's d and 0.7 for a metal's p."}, "notes": ["Our DFT code projects the states on free atoms' orbitals, made orthogonal by Löwdin's method, and our own script averages over energy, so counts and shares are approximate.", "A shell's centre is the mean energy of the middle 80% of its filled states, over all its element's atoms, and its marks are the means around their 10% and 90% points. Its count includes its share of the bonds, so a formally empty shell has one too.", "Energies are from the Fermi level, and states are counted down to −12 eV, or −17 for U 6d, Sb 5s and Sb 5p. A shell may have gaps between its marks, so its centre is a mean and needn't be a level. Weight in a distant band can pull a mark far out, and the centre too.", "In reality the 5f states of U are much changed by spin–orbit coupling and by correlation, which are left out, so their figures are only a rough guide.", "Densities of states are of both spins, and are converged to about 5%, except beside narrow peaks and in dips. Those at the Fermi level are averaged over about 0.1 eV, so beside a steep edge they take in its tail.", "The rest of the states lies in shells that aren't named, such as most elements' outer s, or in no orbital, as between the atoms. Most metals' empty p shells aren't projected on, so their neighbours' counts and shares take in part of that weight.", "The d shell of U is wide enough to take in part of the neighbours' states, so its weight in the filled states and at the Fermi level can be too high.", "These states are calculated without spin–orbit coupling, which would split Sb 5p.", "The remaining notes are on the crystal's structure and ground state.", "A partly filled 5f shell has several states in r²SCAN, and a calculation can end in one that is up to 0.1 eV per atom above the lowest, with another gap and another ranking of the magnetic orders. In our tests, r²SCAN's volumes for metals with moments on uranium ran from 4% too small to 7% too large.", "DFT can miss strong correlation in the 5f bands of uranium, so the real states at the Fermi level may be quite different.", "r²SCAN can give a metal moments that are too large, or that the real one lacks, and can choose the wrong order."], "caution": "The crystal's structure or ground state is in some doubt; see the notes after the results.", "structure": {"origin_choice": 2, "cell": {"a": 4.384, "c": 9.305}, "sites": [["U", "2c", 0.25, 0.25, 0.2348], ["Ni", "2a", 0.75, 0.25, 0], ["Sb", "2b", 0.75, 0.25, 0.5], ["Sb", "2c", 0.25, 0.25, 0.8556]], "relaxed_in": "r²SCAN", "starting_structure": "a calculated one from the Materials Project"}, "values": {"filled_shells": {"U 6d": {"electrons_per_atom": 2.9, "centre_eV": null, "lower_mark_eV": null, "upper_mark_eV": -0.7}, "U 5f": {"electrons_per_atom": 3.0, "centre_eV": -0.93, "lower_mark_eV": -2.3, "upper_mark_eV": -0.3}, "Ni 3d": {"electrons_per_atom": 8.9, "centre_eV": -1.9, "lower_mark_eV": -3.4, "upper_mark_eV": -0.7}, "Sb 5s": {"electrons_per_atom": 1.5, "centre_eV": -9.74, "lower_mark_eV": -11.2, "upper_mark_eV": -5.3}, "Sb 5p": {"electrons_per_atom": 3.3, "centre_eV": -3.33, "lower_mark_eV": -5.9, "upper_mark_eV": -1.1}}, "states_at_the_fermi_level_per_eV_per_atom": 0.66, "mean_states_per_eV_per_atom_in_ranges_from_the_fermi_level": {"−1.5 to 0 eV": 1.08, "−0.3 to 0 eV": 0.75, "0 to 0.3 eV": 0.61, "0 to 1.5 eV": 1.16}, "shares_at_the_fermi_level_percent": {"U 5f": 33, "Ni 3d": 24, "Sb 5p": 22, "U 6d": 17, "Sb 5s": 2, "the rest": 3}, "states_at_the_fermi_level_per_eV_per_atom_of_its_element": {"U 6d": 0.45, "U 5f": 0.87, "Ni 3d": 0.63, "Sb 5s": 0.021, "Sb 5p": 0.29}}, "ground_state": {"method": "r²SCAN", "program": "our DFT code", "energy_above_hull_meV_per_atom": 30, "magnetic_order": "antiferromagnetic"}, "notes_on_the_results": {"notes": ["Part of U 6d lies far down, among the s bands, which pull its lower mark down to −9.3 eV, and can pull its centre too, which comes out at −3.40 eV, so neither is given as a value.", "Within 1.5 eV of the Fermi level the density of states, per eV and atom and averaged over about 0.1 eV, is highest (2.69) at the upper end of that range. Within 1.5 eV of the Fermi level it is lowest (0.48) at +0.30 eV.", "The remaining notes are on the crystal's structure and ground state.", "The ground state's moments on uranium are the spins alone, without the orbital moments that spin–orbit coupling brings. The real moments on uranium, and their order, may be quite different, and in many such metals they vanish."]}, "run_times": {"this_property": ["Our DFT code, r²SCAN single point with density of states (8 atoms, 256 k-points, 1,575-point k-mesh for the density of states, spin-polarised): 77 s on 16 vCPUs (AMD EPYC)."]}}